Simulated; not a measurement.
{"formula": "BaPd4Si12", "space_group": "Im-3", "property": "optical response and colour of a metal", "method": {"name": "r²SCAN", "program": "dft", "known_error": "In our tests on 21 metals, its reflectance near 633 nm missed the measured one by 4 percentage points in the median, but by 19 to 28 in copper, TiN and AuAl₂, and in an earlier test by 38 in VN."}, "notes": ["The spectrum is that of independent particles, without local fields or spin–orbit coupling. The free electrons' damping isn't calculated, but taken as 0.1 eV. The transitions between bands are smeared by 0.1 eV, and their lifetimes, which would smooth peaks and dips, are left out.", "A reflectance is a flat surface's at normal incidence, and the colour is that of its mirror reflection in daylight. They and ε are means over polarisations. The film is free-standing and has that mean ε, and the sunlight is AM1.5G. The sphere is far smaller than the wavelength, and a value for a range is a mean over photon energy. The dip is the lowest clear local minimum from 390 to 750 nm, and its place is only rough.", "The lowest plasmon is taken as the first energy at which ε₁ rises through zero with an ε₂ under 2, or under 5 if that zero is sharp. The strongest peak of energy loss can lie far higher. Over 8 eV ε₁ often grazes zero, so the plasmon can be many eV wide, and another zero could have counted. Its energy hasn't been tested against measurement."], "structure": {"cell": {"a": 8.44}, "sites": [["Ba", "2a", 0, 0, 0], ["Pd", "8c", 0.25, 0.25, 0.25], ["Si", "24g", 0, 0.1491, 0.3608]], "relaxed_in": "r²SCAN", "starting_structure": "a guess, made by putting other elements into a known structure and scaling its cell"}, "values": {"unscreened_plasma_energy_of_free_electrons_eV": 3.89, "lowest_plasmon_eV": 15.74, "interband_onset_eV": null, "reflectance_percent": {"450 nm": 55, "550 nm": 57, "633 nm": 54, "650 nm": 53}, "permittivity_at_633_nm": {"ε1": 0.52, "ε2": 21}, "dip_in_reflectance": {"wavelength_nm": 670, "reflectance_percent": 52}, "interband_ε2": {"0.5 eV": 117, "0.75 eV": 70, "1 eV": 41, "1.25 eV": 31, "1.5 eV": 21, "2 eV": 21, "3 eV": 18, "5 eV": 7.6}, "colour_CIELAB": {"L*": 79, "a*": 0, "b*": 0, "C*": 0}, "sunlight_absorbed_by_an_opaque_piece_percent": 36, "daylight_through_a_10_nm_film_percent": 22, "absorption_of_a_small_sphere_in_water_um2_per_um3": {"400 to 700 nm": 13, "700 to 1350 nm": 5.3}, "mean_interband_ε2_from_800_to_2500_nm": 51}, "ground_state": {"method": "r²SCAN", "program": "dft", "energy_above_hull_meV_per_atom": 187, "magnetic_order": "none"}, "notes_on_the_results": {"notes": ["The mean ε₁ first rises through zero at 1.83 eV, but with an ε₂ of 18 that is too damped to count as a plasmon. The lowest zero that is sharp, or has little loss, is the plasmon at 15.74 eV.", "Up to 8 eV, the mean ε₂ of the transitions between bands has a local peak of 22 at 2.1 eV. It is already over 1 at 0.3 eV, the lowest energy that is looked at, so no onset is given. A clear window, in which it stays under 1 just above the plasmon, is looked for only where the plasmon lies under 5 eV.", "Between 0.5 and 5 eV, a small sphere of it in water absorbs with its most prominent peak at 1.74 eV, where its cross-section for each volume is 12 μm² per μm³ and ε is −3.2 + 16i. By 5 eV that cross-section has risen further, to 70. The sphere's plasmon needs ε₁ near −3.5 and a small ε₂."]}, "run_times": {"this_property": ["r²SCAN single point with independent-particle optics (17 atoms, 6×6×6 k-mesh, 182 bands, k·p interpolation between the k-points): 69 s on 4 vCPUs (AMD EPYC)."]}}